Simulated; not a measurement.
{"formula": "ZrRhZnAl", "space_group": "F-43m", "property": "optical response and colour of a metal", "method": {"name": "r²SCAN", "program": "dft", "known_error": "In our tests on 21 metals, its reflectance near 633 nm missed the measured one by 4 percentage points in the median, but by 19 to 28 in copper, TiN and AuAl₂, and in an earlier test by 38 in VN."}, "notes": ["The spectrum is that of independent particles, without local fields or spin–orbit coupling. The free electrons' damping isn't calculated, but taken as 0.1 eV. The transitions between bands are smeared by 0.1 eV, and their lifetimes, which would smooth peaks and dips, are left out.", "A reflectance is a flat surface's at normal incidence, and the colour is that of its mirror reflection in daylight. They and ε are means over polarisations. The film is free-standing and has that mean ε, and the sunlight is AM1.5G. The sphere is far smaller than the wavelength, and a value for a range is a mean over photon energy. The dip is the lowest clear local minimum from 390 to 750 nm, and its place is only rough."], "caution": "Some of these results are doubtful; see the notes after them.", "values": {"unscreened_plasma_energy_of_free_electrons_eV": null, "lowest_plasmon_eV": null, "interband_onset_eV": null, "reflectance_percent": {"450 nm": 51, "550 nm": 45, "633 nm": 49, "650 nm": 52}, "permittivity_at_633_nm": {"ε1": 2.6, "ε2": 17}, "dip_in_reflectance": {"wavelength_nm": 390, "reflectance_percent": 43}, "interband_ε2": {"0.5 eV": 0.13, "0.75 eV": 0.1, "1 eV": 20, "1.25 eV": 36, "1.5 eV": 47, "2 eV": 16, "3 eV": 16, "5 eV": 13}, "colour_CIELAB": {"L*": 74, "a*": 2, "b*": -5, "C*": 5}, "sunlight_absorbed_by_an_opaque_piece_percent": 46, "daylight_through_a_10_nm_film_percent": 25, "absorption_of_a_small_sphere_in_water_um2_per_um3": {"400 to 700 nm": 11, "700 to 1350 nm": 2.3}, "mean_interband_ε2_from_800_to_2500_nm": 21}, "structure": {"cell": {"a": 6.328}, "sites": [["Zr", "4a", 0, 0, 0], ["Rh", "4c", 0.25, 0.25, 0.25], ["Zn", "4d", 0.75, 0.75, 0.75], ["Al", "4b", 0.5, 0.5, 0.5]], "relaxed_in": "r²SCAN", "starting_structure": "a calculated one from the Alexandria database"}, "ground_state": {"method": "r²SCAN", "program": "dft", "energy_above_hull_meV_per_atom": 81, "magnetic_order": "none"}, "notes_on_the_results": {"notes": ["In this method it is a semimetal, whose few free carriers depend on how the Fermi level is smeared. Their plasma energy comes out about 1.5 eV, which is too rough to count as a value, and the plasmon gets none either.", "Up to 8 eV, the mean ε₂ of the transitions between bands has local peaks of 48 at 1.5 eV, 25 at 2.6 eV, 23 at 3.7 eV and 17 at 4.7 eV. It is already over 1 at 0.3 eV, the lowest energy that is looked at, so no onset is given. But it falls under 1 higher up. Counting only energies below 5 eV, it stays there longest from 0.31 eV, and that stretch ends at 0.82 eV.", "Between 0.5 and 5 eV, a small sphere of it in water absorbs with its most prominent peak at 4.08 eV, where its cross-section for each volume is 33 μm² per μm³ and ε is −0.20 + 13i. The sphere's plasmon needs ε₁ near −3.5 and a small ε₂."]}, "run_times": {"this_property": ["r²SCAN single point with independent-particle optics (4 atoms, 1,024 k-points, 53 bands, k·p interpolation between the k-points): 30 s on 4 vCPUs (Intel Xeon)."]}}